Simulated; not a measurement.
{"formula": "CaY2Se4", "space_group": "Pnma", "property": "relaxed structure and formation energy", "method": {"name": "r²SCAN+rVV10", "program": "dft"}, "notes": ["A learned potential took the relaxation's first steps, and DFT finished it. No distortion of lower symmetry was looked for, except any that an order of spins or orbitals brings, so the crystal may be unstable against one.", "The hull is built from a list of measured and predicted phases of these elements, in the same method. Most of those were relaxed by a learned potential and then loosely by DFT, which in a few left the potential's cell as it was.", "In our tests the cohesive energies of 22 transition metals missed by 0.4 eV per atom on average, and a compound carries its elements' errors in proportion.", "A label such as Y1 counts that element's sites, in the structure's order.", "The formation energy is relative to fcc Ca, hcp Y (ferromagnetic in r²SCAN+rVV10, unlike the real metal; the moments lower that metal by about 40 meV per Y atom) and trigonal Se.", "The gap in r²SCAN+rVV10 is typically 20 to 30% too narrow, by our tests."], "values": {"formation_energy_eV_per_atom": -2.236, "energy_above_hull_meV_per_atom": 0, "cohesive_energy_eV_per_atom": 5.34, "band_gap_eV": 1.51, "gap_is_direct": true, "least_direct_gap_eV": 1.51, "density_g_per_cm3": 4.77, "volume_Å3_per_atom": 26.57, "magnetic_order": "none", "dimensions_of_bonding": 3, "is_polar": false, "nearest_neighbours_Å": {"Y–Se": 2.82, "Ca–Se": 2.97}, "neighbours": {"Ca": "7 Se at 2.97 to 3.13 Å", "Y1 and Y2": "6 Se at 2.82 to 2.92 Å [YSe₆ octahedron, angles 85 to 101°]", "Se1": "2 Y at 2.82 Å and 3 Ca (2 at 2.97 and 1 at 3.05 Å)", "Se2 and Se3": "3 Y at 2.84 to 2.88 Å and 2 Ca at 3.01 to 3.13 Å", "Se4": "4 Y (2 at 2.83, 1 at 2.89 and 1 at 2.92 Å)"}, "lowest_mixture_of_other_formulas": [{"formula": "Y2Se3", "space_group": "Fddd", "share_of_atoms": 0.714, "formation_energy_eV_per_atom": -2.192, "structure_is_from": "the Materials Project"}, {"formula": "CaSe", "space_group": "Fm-3m", "share_of_atoms": 0.286, "formation_energy_eV_per_atom": -2.337, "structure_is_from": "the Materials Project"}], "energy_above_that_mixture_meV_per_atom": -2}, "measured": ["Measured on CaY2Se4 (Yb3Se4 type): density 4.47 g/cm³ (X-ray)."], "structure": {"cell": {"a": 13.46, "b": 4.038, "c": 13.689}, "sites": [["Ca", "4c", 0.13, 0.25, 0.0837], ["Y", "4c", 0.3525, 0.25, 0.2993], ["Y", "4c", 0.3924, 0.25, 0.9187], ["Se", "4c", 0.029, 0.25, 0.8844], ["Se", "4c", 0.2436, 0.25, 0.4779], ["Se", "4c", 0.2844, 0.25, 0.7374], ["Se", "4c", 0.4652, 0.25, 0.1195]], "relaxed_in": "r²SCAN+rVV10", "before_relaxation": {"source": "a guess, made by putting other elements into another crystal's structure, and relaxing or resizing it with learned potentials", "space_group": "Pnma", "cell": {"a": 13.558, "b": 4.056, "c": 13.757}, "sites": [["Ca", "4c", 0.1298, 0.25, 0.0838], ["Y", "4c", 0.3536, 0.25, 0.2983], ["Y", "4c", 0.3915, 0.25, 0.9182], ["Se", "4c", 0.0289, 0.25, 0.884], ["Se", "4c", 0.2443, 0.25, 0.4768], ["Se", "4c", 0.2829, 0.25, 0.7374], ["Se", "4c", 0.4665, 0.25, 0.1184]]}}, "notes_on_the_results": {"notes": ["Through its 7 Se, Ca shares faces with 2 Ca, edges with 2 Ca and 5 Y, and corners with 8 Y. Through its 6 Se, Y1 shares edges with 4 Ca and 4 Y, and corners with 4 Ca and 3 Y (Y–Se–Y 121 to 129°). Through its 6 Se, Y2 shares edges with 1 Ca and 6 Y, and corners with 4 Ca and 3 Y (Y–Se–Y 121 to 129°).", "Only estimates put some other structures of this formula higher, so one may still be lower. They rest partly on stored DFT results in the DFT code's r²SCAN, shifted by a fit to the scale of the DFT code's r²SCAN+rVV10, and partly on a structure that a learned potential relaxed, and DFT didn't. Of those with another symmetry than this one, the nearest are in space groups P2/m and Fd-3m, and are estimated to lie about 15 and 65 meV per atom higher.", "The relaxed crystal is itself among the listed phases, one built by analogy with a form of CaY₂S₄.", "No moments survive from a start with parallel spins.", "The band gap is direct, at Γ."], "on_the_method": {"known_error": "On compounds with a large volume per atom in our tests, it missed measured formation enthalpies by 0.06 eV per atom and volumes by 1.7% on average. Its competing phases and elements may have used any of our builds. Put on one zero, their energies agreed within 0.13 meV per atom in nine of ten, but about one magnetic run in fifty ended in another state."}}, "run_times": {"relaxation_and_ground_state": ["The learned potential PET-MAD, first guess at the structure, which DFT may not use (28 atoms): 13 s on 4 vCPUs (AMD EPYC).", "r²SCAN+rVV10 single point, 2 runs (28 atoms): 20 s (48 k-points) and 25 s (12 k-points, spin-polarised) on 16 vCPUs (Intel Xeon).", "r²SCAN+rVV10 relaxation (28 atoms, 12 k-points, 5 steps): 15 s on 16 vCPUs (AMD EPYC).", "r²SCAN+rVV10 single point with band energies, 2 runs (28 atoms, 12 k-points): 11 s (bands at 7 k-points) and 86 s (bands at 72 k-points) on 16 vCPUs.", "Together these used 43 vCPU-minutes."]}}